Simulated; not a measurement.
{"formula": "BaCa2MgCu", "space_group": "P4/mmm", "property": "optical response and colour of a metal", "method": {"name": "r²SCAN", "program": "dft", "known_error": "In our tests on 21 metals, its reflectance near 633 nm missed the measured one by 4 percentage points in the median, but by 19 to 28 in copper, TiN and AuAl₂, and in an earlier test by 38 in VN."}, "notes": ["The spectrum is that of independent particles, without local fields or spin–orbit coupling. The free electrons' damping isn't calculated, but taken as 0.1 eV. The transitions between bands are smeared by 0.1 eV, and their lifetimes, which would smooth peaks and dips, are left out.", "A reflectance is a flat surface's at normal incidence, and the colour is that of its mirror reflection in daylight. They and ε are means over polarisations. The film is free-standing and has that mean ε, and the sunlight is AM1.5G. The sphere is far smaller than the wavelength, and a value for a range is a mean over photon energy. The dip is the lowest clear local minimum from 390 to 750 nm, and its place is only rough.", "r²SCAN puts the filled d bands of Cu too high, so any transitions from them begin too low, in a true metal by some tenths of an eV. These are the figures of the magnetic order that is given, and can change much with that order. The plasma energy and colour can be far off if the moments are false.", "The lowest plasmon is taken as the first energy at which ε₁ rises through zero with an ε₂ under 2, or under 5 if that zero is sharp. The strongest peak of energy loss can lie far higher. Over 8 eV ε₁ often grazes zero, so the plasmon can be many eV wide, and another zero could have counted. Its energy hasn't been tested against measurement.", "The remaining notes are on the crystal's structure and ground state.", "r²SCAN can give a metal moments that are too large, or that the real one lacks, and can choose the wrong order."], "caution": "The crystal's structure or ground state is in some doubt; see the notes after the results.", "values": {"unscreened_plasma_energy_of_free_electrons_eV": 2.81, "least_unscreened_plasma_energy_over_polarisations_eV": 2.72, "polarisation_of_plasmon_and_onset": "none, as they are those of the mean ε", "lowest_plasmon_eV": 8.98, "interband_onset_eV": null, "reflectance_percent": {"450 nm": 44, "550 nm": 59, "633 nm": 60, "650 nm": 61}, "permittivity_at_633_nm": {"ε1": -6.7, "ε2": 10}, "dip_in_reflectance": {"wavelength_nm": 400, "reflectance_percent": 40}, "interband_ε2": {"0.5 eV": 48, "0.75 eV": 38, "1 eV": 28, "1.25 eV": 21, "1.5 eV": 16, "2 eV": 9.5, "3 eV": 5.4, "5 eV": 3.3}, "plasmonic_quality_−ε1/ε2_at_633_nm": 0.68, "colour_CIELAB": {"L*": 81, "a*": -4, "b*": 13, "C*": 13}, "sunlight_absorbed_by_an_opaque_piece_percent": 41, "daylight_through_a_10_nm_film_percent": 45, "width_of_hyperbolic_range_eV": 0.0, "absorption_of_a_small_sphere_in_water_um2_per_um3": {"400 to 700 nm": 38, "700 to 1350 nm": 7.3}, "mean_interband_ε2_from_800_to_2500_nm": 29}, "structure": {"cell": {"a": 5.678, "c": 5.324}, "sites": [["Ba", "1a", 0, 0, 0], ["Ca", "2e", 0, 0.5, 0.5], ["Mg", "1c", 0.5, 0.5, 0], ["Cu", "1d", 0.5, 0.5, 0.5]], "relaxed_in": "r²SCAN", "starting_structure": "a calculated one from the Alexandria database"}, "ground_state": {"method": "r²SCAN", "program": "dft", "energy_above_hull_meV_per_atom": 93, "magnetic_order": "ferromagnetic", "kind_of_order_is_decided_in_this_method": false}, "notes_on_the_results": {"notes": ["The free electrons' plasma energy is 2.81 eV (2.7 across c and 3.0 along c). With the transitions between bands, the lowest plasmon lies at 8.98 eV, where the mean ε₁ rises through zero and ε₂, with the free electrons' part, is 0.40.", "Up to 8 eV, the mean ε₂ of the transitions between bands has a local peak of 1.1 at 7.7 eV. It is already over 1 at 0.3 eV, the lowest energy that is looked at, so no onset is given. A clear window, in which it stays under 1 just above the plasmon, is looked for only where the plasmon lies under 5 eV.", "At 633 nm, depending on the polarisation, it reflects 58% across c and 65% along c, a contrast of 7 points.", "The absorption of a small sphere of it in water has no strong, clear peak between 0.5 and 5 eV, but rises to 128 μm² per μm³ by 5 eV. The sphere's plasmon needs ε₁ near −3.5 and a small ε₂.", "The remaining notes are on the crystal's structure and ground state.", "The magnetic order is undecided, since the lowest states are too close to rank with confidence."]}, "run_times": {"this_property": ["r²SCAN single point with independent-particle optics (5 atoms, 500 k-points, 92 bands, k·p interpolation between the k-points, spin-polarised): 1.7 min on 4 vCPUs (AMD EPYC)."]}}